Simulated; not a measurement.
{"formula": "Ba2Bi2O5", "space_group": "P2_1/c", "property": "core-level shift in X-ray photoemission", "of": {"line": "Bi 4f", "reference": "bismuth, in space group 166"}, "method": {"name": "r²SCAN without spin–orbit coupling, with a core electron taken out of one atom in a supercell of 36 atoms, and the valence electrons relaxed (ΔSCF). Our own script subtracts the reference crystal's result", "program": "VASP 6.6.1, with our DFT code and pydefect 0.10.1 for a charged supercell's images", "known_error": "In our tests on 16 lines of oxides with a gap, 11 shifts were 0.4 to 1.5 eV above the measured ones, by 1.1 on average, and the others, which were Ti's and those of the narrow-gap Bi₂O₂Se, were up to 0.8 below them."}, "notes": ["The hole leaves the supercell charged. The screening part includes a correction of +0.50 eV for its periodic images, with the electrons' permittivity of 4.4 to 5.2 that our DFT code gives in r²SCAN.", "Counted from the valence band's top, as the known error's measurements of such crystals are too, a shift tells as much of that top as of the atom's charge. Counted from the Fermi level, as most spectra are, the line would lie higher by up to that top's real distance from the conduction band. The top is r²SCAN's, whose error differs between kinds of state, so a small shift between two crystals with unlike tops may be the functional's.", "A positive shift is a higher binding energy than the reference's. The initial-state part is from the level's depth in the ground state, and the screening part is positive where the hole is screened less well than in the reference. Satellites, vibrations and surfaces are left out.", "The level's depth is from the crystal's own cell, and the screening part from two runs of the supercell with the same settings, with the hole and without. There the hole's atom is a species of its own, and the others may have softer PAW files.", "The reference was calculated at its measured structure.", "The remaining notes are on the crystal's structure and ground state.", "With spin–orbit coupling a gap in r²SCAN is usually too narrow, so it needn't be nearer the real one than the gap without."], "caution": "Some of these results are doubtful; see the notes after them.", "structure": {"cell": {"a": 7.415, "b": 7.543, "c": 6.167, "beta": 100.4}, "sites": [["Ba", "4e", 0.3664, 0.0759, 0.2243], ["Bi", "4e", 0.1293, 0.6199, 0.2298], ["O", "2a", 0, 0, 0], ["O", "4e", 0.3089, 0.7313, 0.961], ["O", "4e", 0.3138, 0.0874, 0.7567]], "relaxed_in": "r²SCAN", "starting_structure": "a calculated one from the Materials Project"}, "values": {"binding_energy_from_the_valence_band_top_eV": 157.17, "binding_energy_shift_eV": 0.17, "initial_state_part_eV": -1.04, "screening_part_eV": 1.21, "counted_from": "the valence band's top", "reference_counted_from": "the Fermi level"}, "ground_state": {"method": "r²SCAN", "program": "our DFT code", "energy_above_hull_meV_per_atom": 0, "magnetic_order": "none"}, "notes_on_the_results": {"notes": ["In the supercell of the reference, bismuth, the hole raises the Fermi level by 0.3 eV, so these energies may all be too low by up to that much.", "The remaining notes are on the crystal's structure and ground state.", "Learned potentials relaxed some other structures of this formula and put them higher, and DFT didn't calculate them, so one may still be lower.", "Without spin–orbit coupling, a wide gap in r²SCAN of an oxide of Bi is typically within about 10% of the measured edge of absorption."]}, "run_times": {"this_property": ["Our DFT code, r²SCAN DFPT permittivity and Born charges with their ground state (18 atoms, 60 k-points, 60-point k-mesh for the density and further k-points of its own for the field's response): 25 s on 16 vCPUs (AMD EPYC).", "pydefect, image-charge correction: 2 s on 4 vCPUs (AMD EPYC).", "Its runs, timed or not, include those on its reference."]}}